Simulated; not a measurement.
{"formula": "Ag2HfAs2O6", "space_group": "C2/m", "property": "Seebeck coefficient against doping and temperature", "of": {"carriers": "electrons"}, "method": {"name": "Boltzmann equation at a constant relaxation time, on r²SCAN's bands with spin–orbit coupling", "program": "The DFT code and BoltzTraP2 26.3.1", "known_error": "In our only tests with gaps over 1 eV in r²SCAN, on three oxides and TiCoSb, whose gaps reach 2.2 eV, it fell short of all 14 measured coefficients, typically by a third."}, "notes": ["BoltzTraP2 interpolated the bands from 225 k-points that symmetry leaves distinct, and misses further points near the edges by about 1 meV.", "Each mass is that of one parabolic band with as many electrons and the same conductivity or Seebeck coefficient.", "The values without an axis are for grains of all orientations side by side. In so low a symmetry the axes are the conductivity's principal ones, which are found anew at each doping and temperature.", "While one sign of carrier conducts, the coefficient depends on how the relaxation time changes with energy, and not on its length. The second set of values has scattering in proportion to the density of states, which in doped crystals missed measurements by more, nearly always falling short, and sometimes had the wrong sign.", "The highest power factor is sought among the dopings of 10¹⁷ to 10²¹ per cm³ that give the coefficient the carriers' own sign, and leave the Fermi level within 0.5 eV of the gap.", "Doping only moves the Fermi level in the static crystal's bands, which is crude at 10²¹ per cm³. Phonon drag and polarons are left out, and whether the crystal can be so doped or so heated isn't calculated.", "The remaining notes are on the crystal's structure and ground state.", "r²SCAN puts Cu's and Ag's filled d levels too high, so such a compound's gap is typically 0.8 to 1.5 eV too narrow, and can close."], "structure": {"cell": {"a": 8.854, "b": 5.564, "c": 7.805, "beta": 104.88}, "sites": [["Ag", "4i", 0.145, 0, 0.4461], ["Hf", "2a", 0, 0, 0], ["As", "4i", 0.2889, 0, 0.758], ["O", "4i", 0.206, 0, 0.9308], ["O", "8j", 0.0846, 0.2543, 0.2004]], "relaxed_in": "r²SCAN", "starting_structure": "a calculated one from the Alexandria database"}, "values": {"net_doping_per_cm3": [1e+18, 1e+19, 1e+20, 1e+21], "seebeck_coefficient_microvolt_per_K": {"300 K": [-418, -226, -77, -23], "600 K": [-510, -314, -138, -46], "900 K": [-568, -371, -186, -67]}, "seebeck_coefficient_with_scattering_by_density_of_states_microvolt_per_K": {"300 K": [-365, -178, -43, 20], "600 K": [-453, -258, -87, 9], "900 K": [-504, -307, -122, -5]}, "seebeck_coefficient_by_axis_microvolt_per_K": {"best conducting": {"300 K": [-418, -226, -78, -31], "600 K": [-512, -316, -141, -57], "900 K": [-571, -374, -191, -79]}, "second": {"300 K": [-418, -226, -77, -27], "600 K": [-511, -315, -140, -52], "900 K": [-570, -373, -189, -73]}, "third": {"300 K": [-416, -224, -74, 20], "600 K": [-506, -310, -132, 16], "900 K": [-557, -360, -171, 2]}}, "conductivity_over_relaxation_time_1e18_per_ohm_m_s": {"300 K": [0.051, 0.5, 4.6, 26], "600 K": [0.047, 0.46, 4.3, 25], "900 K": [0.042, 0.42, 3.9, 24]}, "conductivity_over_relaxation_time_by_axis_1e18_per_ohm_m_s": {"best conducting": {"300 K": [0.07, 0.69, 6.4, 41], "600 K": [0.065, 0.64, 6.0, 40], "900 K": [0.059, 0.58, 5.5, 39]}, "second": {"300 K": [0.048, 0.48, 4.4, 26], "600 K": [0.045, 0.44, 4.1, 25], "900 K": [0.04, 0.4, 3.8, 25]}, "third": {"300 K": [0.034, 0.33, 3.0, 10], "600 K": [0.03, 0.3, 2.7, 9.6], "900 K": [0.027, 0.26, 2.4, 8.9]}}, "fermi_level_above_the_conduction_band_bottom_eV": {"300 K": [-0.06, 0.01, 0.13, 0.45], "600 K": [-0.18, -0.05, 0.11, 0.44], "900 K": [-0.32, -0.14, 0.07, 0.42]}, "conductivity_mass_in_electron_masses": {"300 K": [0.56, 0.56, 0.62, 1.1], "600 K": [0.61, 0.61, 0.66, 1.1], "900 K": [0.67, 0.68, 0.73, 1.2]}, "seebeck_mass_in_electron_masses": {"300 K": [0.55, 0.56, 0.57, 0.75], "600 K": [0.57, 0.57, 0.59, 0.77], "900 K": [0.59, 0.6, 0.61, 0.76]}, "highest_power_factor_over_relaxation_time_1e10_W_per_m_K2_s": {"300 K": 3.1, "600 K": 8.2, "900 K": 14}, "doping_at_that_power_factor_per_cm3": {"300 K": 4e+19, "600 K": 1e+20, "900 K": 2e+20}, "seebeck_coefficient_at_that_power_factor_microvolt_per_K": {"300 K": -134, "600 K": -141, "900 K": -145}, "gap_of_these_bands_eV": 2.27}, "ground_state": {"method": "r²SCAN", "program": "dft", "energy_above_hull_meV_per_atom": 84, "magnetic_order": "none"}, "notes_on_the_results": {"notes": ["The bands have a gap of 2.27 eV, against a gap of 2.28 eV without spin–orbit coupling.", "Within 0.3 eV of their bottom, the conduction bands have minima at the zone-boundary point k = (1, 0, 0) (one valley). Here k is in the reciprocal axes of the conventional cell. Valleys with a barrier of under 15 meV between them count as one."]}, "run_times": {"this_property": ["r²SCAN+SOC single point with band energies, 3 runs (11 atoms, 48 k-points): from 21 s (bands at 53 k-points) to 52 s (bands at 152 k-points) on 16 vCPUs (Intel Xeon), summing to 96 s.", "BoltzTraP2, band interpolation and Boltzmann transport (11 atoms, 6 bands, 225 irreducible k-points): 4 s on 4 vCPUs (AMD EPYC).", "BoltzTraP2, band interpolation and search for valleys (11 atoms, 6 bands, 225 irreducible k-points): 2 s on 4 vCPUs (AMD EPYC).", "Together these used 26 vCPU-minutes."]}}